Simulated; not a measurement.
{"formula": "K2PdP2", "space_group": "Cmcm", "property": "surface energy and band edges", "of": {"face": "(1 3 0)", "terminations": ["K, with K at 0.41 Å, half a plane of P at 0.86 Å and K at 1.79 Å beneath it as cut", "K, with half a plane of P at 0.45 Å and P at 1.74 Å beneath it as cut"]}, "method": {"name": "r²SCAN+rVV10 on a slab", "program": "dft"}, "notes": ["The cut isn't flat, but goes round some atoms.", "The cut breaks 17.5 K–P (3.23 to 3.60 Å) bonds per nm², for the two new faces together.", "The slab's two sides differ, so its energy and stress are their means, and any pair of numbers is in the order of the terminations.", "The slab is bare and stoichiometric. A learned potential (PET-OMat) chose its cut."], "caution": "Some of these results are doubtful; see the notes after them.", "values": {"mean_surface_energy_J_per_m2": null, "ionisation_energy_eV": null, "electron_affinity_eV": null}, "structure": {"cell": {"a": 6.281, "b": 14.015, "c": 5.838}, "sites": [["K", "4c", 0, 0.2098, 0.25], ["K", "4c", 0, 0.5797, 0.25], ["Pd", "4a", 0, 0, 0], ["P", "8g", 0.1726, 0.8876, 0.25]], "relaxed_in": "r²SCAN+rVV10", "starting_structure": "a calculated one from the Materials Project", "slab": {"atoms": 50, "thickness_A": 18.7, "surface_cell": {"a": 5.84, "b": 11.74, "gamma": 90.0}}}, "ground_state": {"method": "r²SCAN+rVV10", "program": "dft", "energy_above_hull_meV_per_atom": 0, "magnetic_order": "none"}, "notes_on_the_results": {"notes": ["As cut, the slab has an electric field inside, from a polar cut or from charge that passes between its sides, and it wasn't relaxed. Another termination of this face needn't have one. Such a field tilts a slab's levels, and makes its energy depend on its thickness. So its figures are unreliable, and none is given as a value.", "The remaining notes are on the crystal's structure and ground state.", "At its size, the gap in r²SCAN+rVV10 is typically 20 to 40% too narrow, by our tests, and can be under half the real one."], "on_the_method": {"known_error": "None applies, since it gives no value."}}, "run_times": {"this_property": ["The learned potential PET-OMat, first guess at the structure, which DFT may not use (10 atoms): 10 s on 4 vCPUs (AMD EPYC).", "The learned potential PET-OMat, screening and relaxations of candidate slabs, 3 runs (at most 128 atoms): from 67 s (1 face) to 6.9 min (14 faces) on 16 vCPUs (AMD EPYC), summing to 11 min.", "r²SCAN+rVV10 relaxation in a fixed cell, 7 runs (cell with vacuum): from 11 s (20 atoms, 9 k-points, 5 steps) to 82 s (50 atoms, 28 k-points, 7 steps) on 16 vCPUs (AMD EPYC), summing to 3.6 min.", "r²SCAN+rVV10 single point, 10 runs: from 7 s (20 atoms, 25 k-points, cell with vacuum) to 2.0 min (50 atoms, 50 k-points, cell with vacuum) on 16 vCPUs (AMD EPYC), summing to 6.6 min.", "r²SCAN+rVV10 single point, 4 runs: from 11 s (10 atoms, 5×5×5 k-mesh) to 20 s (20 atoms, 9 k-points, cell with vacuum) on 4 vCPUs (AMD EPYC), summing to 54 s.", "r²SCAN+rVV10 single point with band energies, 3 runs (cell with vacuum): from 30 s (30 atoms, 25 k-points, bands at 22 k-points) to 81 s (50 atoms, 50 k-points, bands at 18 k-points) on 16 vCPUs (AMD EPYC), summing to 2.7 min.", "r²SCAN+rVV10 single point with band energies, 2 runs (10 atoms, bands at 1 k-point): 7 s (36 k-points) and 9 s (75 k-points) on 4 vCPUs (AMD EPYC).", "HSE06 single point with band energies (10 atoms, 75 k-points, bands at 7 k-points): 18 s on 16 vCPUs (AMD EPYC).", "HSE06 single point, 2 runs (9 k-points, cell with vacuum): 22 s (20 atoms) and 55 s (30 atoms) on 16 vCPUs (AMD EPYC).", "Together these used 6.9 vCPU-hours.", "These runs were for 4 cuts of its faces together."]}}